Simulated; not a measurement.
{"formula": "Cr2MnCo", "space_group": "F-43m", "property": "plasma frequency and Fermi velocity", "method": {"name": "r²SCAN", "program": "The DFT code and BoltzTraP2 26.3.1", "known_error": "In our tests on 28 metals, its plasma frequencies missed the measured ones by 13% in the median and were mostly too high, most of all in the magnets Fe and FeSn, at 1.7 and 2.6 times the measured."}, "notes": ["BoltzTraP2 interpolated the bands from 145 irreducible k-points. The sums over the Fermi surface are at 300 K, without spin–orbit coupling. The plasma frequency is Drude's, unscreened. All electrons are taken to have one mean free path λ, which isn't calculated. Correlations that make electrons heavier are left out.", "These are the figures of the magnetic order that is given, and can change much with that order.", "The remaining notes are on the crystal's structure and ground state.", "r²SCAN puts the magnetic metals Cr, Fe and Co too low in energy beside many of their compounds, so one that has been made can seem unstable, most of all where that element is among its competing phases.", "r²SCAN can give a metal moments that are too large, or that the real one lacks, and can choose the wrong order.", "r²SCAN's large moments on Cr made several metals' volumes over 5% too large in our tests."], "values": {"plasma_frequency_eV": 2.0, "rms_fermi_velocity_1e5_m_per_s": 1.56, "resistivity_times_mean_free_path_1e-16_ohm_m2": 26.8, "spin_polarisation_of_current_percent": 0}, "structure": {"cell": {"a": 5.842}, "sites": [["Cr", "4a", 0, 0, 0], ["Cr", "4c", 0.25, 0.25, 0.25], ["Mn", "4b", 0.5, 0.5, 0.5], ["Co", "4d", 0.75, 0.75, 0.75]], "relaxed_in": "r²SCAN", "starting_structure": "a calculated one from the Open Quantum Materials Database"}, "ground_state": {"method": "r²SCAN", "program": "dft", "energy_above_hull_meV_per_atom": 120, "magnetic_order": "ferrimagnetic"}, "notes_on_the_results": {"notes": ["The mean plasma frequency is 1.41 eV for the majority spin and 1.42 eV for the minority spin, which add in squares. In these sums the two spins have 0.74 and 0.05 states per eV and atom, with root-mean-square velocities of 1.14 and 4.42 × 10⁵ m/s. With one relaxation time, the current's spin polarisation is 0%."]}, "run_times": {"this_property": ["r²SCAN single point with band energies, 3 runs (4 atoms, 16×16×16 k-mesh, spin-polarised): from 25 s (bands at 145 k-points) to 57 s (bands at 320 k-points) on 4 vCPUs (Intel Xeon), summing to 1.9 min.", "BoltzTraP2, band interpolation and Boltzmann transport, 2 runs (4 atoms, 6 bands): 7 s (56 irreducible k-points) and 10 s (145 irreducible k-points) on 4 vCPUs (AMD EPYC).", "Together these used 8.7 vCPU-minutes."]}}